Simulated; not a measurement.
{"formula": "RbCaAs", "space_group": "P4/nmm", "property": "lattice thermal conductivity", "of": {"temperature_K": 300}, "method": {"name": "the phonons' Boltzmann equation with three-phonon, four-phonon and isotope scattering, and wave-like tunnelling between branches, on forces from r²SCAN+rVV10", "program": "The DFT code, phono3py 4.13 and FourPhonon 1.3, with our own scripts for the force constants", "known_error": "In our test of r²SCAN near 300 K on 44 crystals that are bonded in three dimensions, it lay typically 13% above single crystals' measured values and 50% above polycrystals', and one in ten was off by a factor of 2."}, "notes": ["The crystal is taken as perfectly ordered, and any mixing of its elements on one kind of site, as in a solid solution, would usually lower the conductivity, and greatly if their masses differ widely.", "The conductivity is a mean over directions, for the perfect lattice as it is at 0 K, whether or not that survives to this temperature.", "The force constants were fitted to the forces in 108 randomly displaced supercells, with Born charges found by perturbation theory with r²SCAN.", "The strongest bonds set the cubic forces' share, which says little of a loosely held atom.", "The carriers' medians are weighted by the heat that each mode carries, and that of the free path needn't be the product of the other two. These medians follow whichever modes still carry the heat, so more scattering can raise them.", "The carriers' speed along a direction is only its part that way, and the figures that name no direction are of the mean.", "Branches are counted from the lowest at each wavevector.", "The phonons' mesh has 2,025 wavevectors, and a listed mode's share of the heat is that of all its equivalent wavevectors together. The modes nearest Γ also stand for the longer waves that the mesh misses, so their shares, and those of the lowest frequencies, depend on the mesh. The four-phonon rates are sampled at random, so the lifetime and share of a mode that is scattered mostly that way can be far off.", "Tunnelling between branches is in the conductivity, and is left out of the shares of the heat and of the medians.", "The grains' walls are taken to scatter every phonon. The values by axis within one grain have the bulk crystal's tunnelling.", "Wavevectors q are in the reciprocal axes of the conventional cell.", "The remaining notes are on the crystal's structure and ground state.", "The gap in r²SCAN+rVV10 is typically 20 to 30% too narrow, by our tests."], "caution": "Some of these results are doubtful; see the notes after them.", "structure": {"origin_choice": 2, "cell": {"a": 5.114, "c": 7.887}, "sites": [["Rb", "2c", 0.25, 0.25, 0.3733], ["Ca", "2a", 0.75, 0.25, 0], ["As", "2c", 0.25, 0.25, 0.8135]], "relaxed_in": "r²SCAN+rVV10", "starting_structure": "a calculated one from the Materials Project"}, "values": {"conductivity_W_per_m_K": 1.8, "conductivity_by_axis_W_per_m_K": {"a": 2.2, "b": 2.2, "c": 1.1}, "isotopically_pure_conductivity_W_per_m_K": 1.9, "conductivity_in_100_nm_grains_W_per_m_K": 1.5, "conductivity_by_axis_within_one_100_nm_grain_W_per_m_K": {"a": 1.8, "b": 1.8, "c": 0.76}, "frequency_below_which_heat_is_carried_in_100_nm_grains_cm-1": {"50%": 74, "90%": 205}, "percent_of_heat_by_the_lowest_three_branches_in_100_nm_grains": 34, "lattice_thermal_diffusivity_mm2_per_s": 1.6, "isochoric_heat_capacity_MJ_per_m3_K": 1.16, "heat_carriers": {"median_free_path_nm": 5.6, "median_speed_km_per_s": 1.8, "median_lifetime_ps": 3.7, "percent_of_heat_capacity_that_carries_half_the_heat": 5.8}, "heat_carriers_along_the_best_direction": {"median_speed_km_per_s": 1.4, "median_lifetime_ps": 3.3, "percent_of_heat_capacity_that_carries_half_the_heat": 4.7}, "heat_carriers_along_the_worst_direction": {"median_speed_km_per_s": 1.4, "median_lifetime_ps": 8.7, "percent_of_heat_capacity_that_carries_half_the_heat": 0.48}, "frequency_below_which_heat_is_carried_cm-1": {"50%": 60, "90%": 199}, "percent_of_heat_by_frequency_cm-1": {"0 to 25": 29, "25 to 50": 16, "50 to 75": 14, "75 to 100": 7, "100 to 125": 7, "125 to 150": 4, "150 to 175": 6, "175 to 200": 7, "200 to 225": 5, "over 225": 4}, "percent_of_heat_by_branch": {"1": 15, "2": 16, "3": 14, "4": 3, "5": 4, "6": 4, "7 to 18": 43}, "modes_that_carry_the_most_heat": [{"branch": 3, "at": "q = (1/15, 0, 0)", "equivalent_wavevectors": 4, "frequency_cm-1": 17, "speed_km_per_s": 3.7, "lifetime_ps": 58, "percent_of_heat": 3.3}, {"branch": 2, "at": "q = (1/15, 0, 1/9)", "equivalent_wavevectors": 8, "frequency_cm-1": 13, "speed_km_per_s": 2.0, "lifetime_ps": 84, "percent_of_heat": 2.5}, {"branch": 2, "at": "q = (1/15, 0, 0)", "equivalent_wavevectors": 4, "frequency_cm-1": 11, "speed_km_per_s": 2.4, "lifetime_ps": 99, "percent_of_heat": 2.3}, {"branch": 3, "at": "q = (1/15, 0, 1/9)", "equivalent_wavevectors": 8, "frequency_cm-1": 22, "speed_km_per_s": 3.3, "lifetime_ps": 24, "percent_of_heat": 1.9}, {"branch": 1, "at": "q = (1/15, 0, 1/9)", "equivalent_wavevectors": 8, "frequency_cm-1": 13, "speed_km_per_s": 2.2, "lifetime_ps": 55, "percent_of_heat": 1.9}, {"branch": 3, "at": "q = (0, 0, 1/9)", "equivalent_wavevectors": 2, "frequency_cm-1": 16, "speed_km_per_s": 3.5, "lifetime_ps": 52, "percent_of_heat": 1.4}, {"branch": 2, "at": "q = (1/15, 1/15, 1/9)", "equivalent_wavevectors": 8, "frequency_cm-1": 17, "speed_km_per_s": 2.4, "lifetime_ps": 39, "percent_of_heat": 1.4}, {"branch": 1, "at": "q = (1/15, 1/15, 1/9)", "equivalent_wavevectors": 8, "frequency_cm-1": 15, "speed_km_per_s": 2.0, "lifetime_ps": 54, "percent_of_heat": 1.3}], "heat_capacity_weighted_anharmonic_linewidth_percent_of_frequency": 2.9, "cubic_forces_at_classical_thermal_displacements_percent_of_harmonic": 19, "four_phonon_percent_of_heat_carrying_phonons_scattering": 16, "tunnelling_percent_of_conductivity": 4}, "ground_state": {"method": "r²SCAN+rVV10", "program": "dft", "energy_above_hull_meV_per_atom": 0, "magnetic_order": "none"}, "notes_on_the_results": {"notes": ["The conductivity would be 21% higher without four-phonon scattering, and 1% lower in the relaxation-time approximation.", "Our own correction for the longest sound waves, which phono3py's mesh samples poorly, gives 8% of the conductivity.", "Tunnelling isn't calculated again for the mean values without four-phonon scattering, with one isotope of each element and in grains, but is held at 0.08 W/(m K).", "By the fitted force constants, the lowest optical mode at Γ is 49 cm⁻¹, moving the atoms mostly perpendicular to c, with 57% of its kinetic energy on Rb, 29% on As and 13% on Ca; and the lowest mode of the waves that double the cell, at Z, is 24 cm⁻¹, moving the atoms mostly perpendicular to c, with 56% of its kinetic energy on As, 29% on Ca and 15% on Rb. Under 40 cm⁻¹ the fit can be off by tens of cm⁻¹, and can hide a weak instability.", "A separate calculation of its harmonic spectrum, by frozen waves, found no imaginary mode at its own wavevectors."]}, "run_times": {"this_property": ["Drawing of randomly displaced supercells: 1 s on 4 vCPUs (AMD EPYC).", "r²SCAN+rVV10 single point, 68 runs: from 8 s (30 atoms, 2×2×2 k-mesh) to 25 s (30 atoms, 18 k-points) on 16 vCPUs, summing to 14 min.", "r²SCAN+rVV10 single point, 44 runs: from 16 s (18 atoms, 12 k-points) to 29 s (24 atoms, 2×2×2 k-mesh) on 4 vCPUs (AMD EPYC), summing to 16 min.", "r²SCAN DFPT permittivity and Born charges with their ground state (6 atoms, 72 k-points, further k-points of its own for the field's response): 36 s on 4 vCPUs (AMD EPYC).", "phono3py and FourPhonon, phonon Boltzmann transport with three-phonon scattering and randomly sampled four-phonon processes, after a fit of force constants to given forces (6 atoms, 2,025 three-phonon q-points): 3.2 min on 16 vCPUs (AMD EPYC).", "Together these used 5.6 vCPU-hours."]}}